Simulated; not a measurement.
{"formula": "In3GaSn2", "space_group": "Cmmm", "property": "Mössbauer parameters", "of": {"nucleus": "119Sn"}, "method": {"name": "r²SCAN", "program": "dft", "known_error": "In our tests its isomer shifts missed 27 measured ones by 0.12 mm/s on average, and its splittings were typically a quarter off, and too large for tin(II)."}, "notes": ["The parameters are for atoms at rest. Velocities are for the γ ray of 23.87 keV. The splitting has the sign of eQVzz, for the excited level's tabulated quadrupole moment Q of −132 mb (Stone, IAEA, INDC(NDS)-0833, 2021).", "The isomer shift is against CaSnO₃ or SnO₂, from the density at the nucleus by a straight line that is fitted to the measured shifts of 27 sites. How well it ranks similar crystals hasn't been tested.", "Spin–orbit coupling is left out, which can move the gradients at and beside In and Sn. In our tests it moved some heavy elements' by next to nothing, and Bi's in Bi₂Se₃ by over half.", "Where the asymmetry is near 1, the signs and Vzz's axis say little.", "The remaining notes are on the crystal's structure and ground state.", "r²SCAN puts grey tin, the reference for Sn, about 0.1 eV per atom too far below white tin, the metal (against the real difference in Mehl et al., arXiv:2010.07168). So a metal's formation energy can be about 0.1 eV too high for each Sn atom, as our fit to measured intermetallics also finds, with a wide scatter. That changes its energy above the hull only where elemental Sn is a competing phase."], "caution": "The crystal's structure or ground state is in some doubt; see the notes after the results.", "structure": {"cell": {"a": 3.682, "b": 19.52, "c": 4.462}, "sites": [["In", "2a", 0, 0, 0], ["In", "4i", 0, 0.3138, 0], ["Ga", "2c", 0.5, 0, 0.5], ["Sn", "4j", 0, 0.1238, 0.5]], "relaxed_in": "r²SCAN", "starting_structure": "a calculated one from the Alexandria database"}, "values": {"sites": {"Sn": {"isomer_shift_mm_per_s": 2.61, "quadrupole_splitting_mm_per_s": -0.54, "Vzz_1e21_V_per_m2": 5.78, "asymmetry": 0.87, "Vzz_axis": "along a"}}}, "ground_state": {"method": "r²SCAN", "program": "dft", "energy_above_hull_meV_per_atom": 106, "magnetic_order": "none"}, "notes_on_the_results": {"notes": ["By Löwdin's projections, Sn's valence shell holds 1.49 s and 2.38 p electrons, of which the p orbital along the axis of Vzz holds 0.76 electrons, and the two across it 0.81 each on average. These counts move charge from anions to cations, so they compare only between sites with like neighbours, and to about 0.03 electron. In our tests an imbalance of under 0.2 electron followed the gradient poorly. In a few test crystals an s electron was worth about +3.6 mm/s of shift, and a p electron −0.4.", "The remaining notes are on the crystal's structure and ground state.", "The crystal's relaxation moved far from the starting structure."]}, "run_times": {"this_property": ["r²SCAN single point with electric field gradients (6 atoms, 2,340 k-points): 16 s on 16 vCPUs (AMD EPYC).", "r²SCAN single point with electric field gradients (6 atoms, 1,120 k-points): 28 s on 4 vCPUs (AMD EPYC).", "r²SCAN single point (6 atoms, 560 k-points): 23 s on 4 vCPUs (AMD EPYC).", "Together these used 7.7 vCPU-minutes."]}}